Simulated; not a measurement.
{"formula": "YPd2Bi", "space_group": "Fm-3m", "property": "Seebeck coefficient against doping and temperature", "of": {"carriers": "electrons"}, "method": {"name": "Boltzmann equation at a constant relaxation time, on r²SCAN's bands with spin–orbit coupling", "program": "The DFT code and BoltzTraP2 26.3.1", "known_error": "In our tests on six undoped semimetals at 300 K, it had the wrong sign in four, and missed the measured coefficients by 9 to 177 μV/K. In later tests with the DFT code on ScAs and WSi₂, whose bands overlap by over 1 eV, it had the right signs, and missed their small coefficients by up to 7 μV/K. Our only test on a doped crystal whose bands overlap by over 0.1 eV in r²SCAN was Cu₃SbSe₄, which is really a semiconductor, and there it missed measured coefficients by up to 340 μV/K."}, "notes": ["Each mass is that of one parabolic band with as many electrons and the same conductivity or Seebeck coefficient. Those are of the electrons alone, and count the undoped crystal's own among them.", "While one sign of carrier conducts, the coefficient depends on how the relaxation time changes with energy, and not on its length. The second set of values has scattering in proportion to the density of states, which in doped crystals missed measurements by more, nearly always falling short, and sometimes had the wrong sign. Among undoped semimetals it had the measured sign in CoSi, NbP, NbAs, TaAs and ScAs, but on r²SCAN's bands not in Fe₂VAl.", "Doping only moves the Fermi level in the static crystal's bands, which is crude at 10²¹ per cm³. Phonon drag and polarons are left out, and whether the crystal can be so doped or so heated isn't calculated."], "caution": "Some of these results are doubtful; see the notes after them.", "values": {"net_doping_per_cm3": [1e+18, 1e+19, 1e+20, 1e+21], "seebeck_coefficient_microvolt_per_K": {"300 K": [4, 4, 2, -10], "600 K": [4, 4, 3, -14], "900 K": [2, 2, 0, -17]}, "seebeck_coefficient_with_scattering_by_density_of_states_microvolt_per_K": {"300 K": [-2, -2, -2, -6], "600 K": [-2, -3, -3, -12], "900 K": [-6, -6, -7, -17]}, "conductivity_over_relaxation_time_1e18_per_ohm_m_s": {"300 K": [170, 170, 170, 180], "600 K": [180, 180, 180, 180], "900 K": [190, 190, 190, 200]}, "undoped_seebeck_coefficient_microvolt_per_K": {"300 K": 4, "600 K": 4, "900 K": 2}, "undoped_seebeck_coefficient_with_scattering_by_density_of_states_microvolt_per_K": {"300 K": -2, "600 K": -2, "900 K": -6}, "undoped_conductivity_over_relaxation_time_1e18_per_ohm_m_s": {"300 K": 170, "600 K": 180, "900 K": 190}, "undoped_carriers_of_each_sign_per_cm3": {"300 K": 8.3e+20, "600 K": 9.2e+20, "900 K": 1.1e+21}, "fermi_level_above_the_conduction_band_bottom_eV": {"300 K": [0.19, 0.19, 0.19, 0.27], "600 K": [0.19, 0.19, 0.2, 0.27], "900 K": [0.19, 0.19, 0.2, 0.27]}, "conductivity_mass_in_electron_masses": {"300 K": [0.44, 0.44, 0.44, 0.4], "600 K": [0.42, 0.42, 0.42, 0.4], "900 K": [0.41, 0.41, 0.41, 0.41]}, "seebeck_mass_in_electron_masses": {"300 K": [2.0, 2.0, 2.0, 2.1], "600 K": [2.0, 2.0, 2.0, 2.0], "900 K": [1.9, 1.9, 1.9, 1.9]}, "highest_power_factor_over_relaxation_time_1e10_W_per_m_K2_s": {"300 K": 1.8, "600 K": 3.8, "900 K": 5.7}, "doping_at_that_power_factor_per_cm3": {"300 K": 1e+21, "600 K": 1e+21, "900 K": 1e+21}, "seebeck_coefficient_at_that_power_factor_microvolt_per_K": {"300 K": -10, "600 K": -14, "900 K": -17}, "overlap_of_these_bands_eV": 0.54}, "structure": {"cell": {"a": 6.893}, "sites": [["Y", "4a", 0, 0, 0], ["Pd", "8c", 0.25, 0.25, 0.25], ["Bi", "4b", 0.5, 0.5, 0.5]], "relaxed_in": "r²SCAN", "starting_structure": "a calculated one from the Materials Project"}, "ground_state": {"method": "r²SCAN", "program": "dft", "energy_above_hull_meV_per_atom": 107, "magnetic_order": "none"}, "notes_on_the_results": {"notes": ["The undoped crystal's own electrons and holes change the coefficient by 10 μV/K or more up to 10²¹ per cm³ at 300 K, up to 10²¹ at 600 K and up to 10²¹ at 900 K, and the second set's often at heavier doping and lower temperature too. Those values, of which some even have their sign reversed, hang on the overlap, and on giving electrons and holes the same relaxation time. HSE06 gives these bands no gap.", "The bands have an overlap of 0.54 eV, against an overlap of 0.72 eV without spin–orbit coupling. A narrow gap or an overlap can change much with the method, and these results with it.", "Within 0.3 eV of their bottom, the conduction bands have minima at X (3 valleys) and at a point near k = (0.23, 0.23, 0.23) (8 valleys, 0.17 eV higher). Here k is in the reciprocal axes of the conventional cell. Valleys with a barrier of under 15 meV between them count as one.", "BoltzTraP2 interpolated the bands from 618 k-points that symmetry leaves distinct, and misses further points in and around the overlap by about 2 meV.", "If the real crystal has a gap, even HSE06 may leave it too narrow or closed, since the structure was relaxed without one, which can move the bonds that set it.", "The undoped values hang on the overlap, and the coefficient above all on the assumption that electrons and holes have the same relaxation time. At 300, 600 and 900 K the two sets disagree even in its sign, so the bands alone don't settle it.", "The highest power factor is sought among the dopings of 10¹⁷ to 10²¹ per cm³ that give the coefficient the carriers' own sign, and leave the Fermi level within 0.5 eV of the overlap. At 300, 600 and 900 K it is still rising at one of those limits. At 300, 600 and 900 K its coefficient is under 100 μV/K in size, so the carriers' own conduction of heat would leave a poor thermoelectric."]}, "run_times": {"this_property": ["r²SCAN+SOC single point with band energies (4 atoms, 9×9×9 k-mesh, bands at 29 k-points): 15 s on 4 vCPUs (AMD EPYC).", "r²SCAN+SOC single point with band energies, 3 runs (4 atoms, 9×9×9 k-mesh): from 10 s (bands at 128 k-points) to 15 s (bands at 248 k-points) on 16 vCPUs (AMD EPYC), summing to 39 s.", "BoltzTraP2, band interpolation and Boltzmann transport (4 atoms, 5 bands, 618 irreducible k-points): 24 s on 4 vCPUs (Intel Xeon).", "BoltzTraP2, band interpolation and search for valleys (4 atoms, 5 bands, 618 irreducible k-points): 25 s on 4 vCPUs (Intel Xeon).", "Together these used 15 vCPU-minutes."]}}